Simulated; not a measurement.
{"formula": "La3Y2NbN6", "space_group": "C2/m", "property": "electric field gradients and quadrupole couplings", "method": {"name": "r²SCAN", "program": "dft", "known_error": "In our tests on 74 crystals, 83 quadrupole couplings of various elements lay typically 10% from the measured ones, and within 25% four times in five, though small ones can be far off."}, "notes": ["The gradients are for atoms at rest. Vzz is the tensor's principal value of largest size. A coupling is the size of eQVzz/h, for the isotope's tabulated quadrupole moment Q (Stone, IAEA, INDC(NDS)-0833, 2021). A site's number counts its element's sites in the structure's order."], "structure": {"cell": {"a": 6.019, "b": 10.417, "c": 6.182, "beta": 108.83}, "sites": [["La", "2a", 0, 0, 0], ["La", "4g", 0, 0.3333, 0], ["Y", "4h", 0, 0.1668, 0.5], ["Nb", "2d", 0, 0.5, 0.5], ["N", "4i", 0.2661, 0, 0.7193], ["N", "8j", 0.2236, 0.3475, 0.7126]], "relaxed_in": "r²SCAN", "starting_structure": "a calculated one from the Alexandria database"}, "values": {"sites": {"La1": {"Vzz_1e21_V_per_m2": -20.0, "asymmetry": 0.31, "isotope": "139La", "quadrupole_coupling_size_MHz": 99.6, "highest_NQR_line_MHz": 21.1}, "La2": {"Vzz_1e21_V_per_m2": -16.4, "asymmetry": 0.03, "isotope": "139La", "quadrupole_coupling_size_MHz": 81.8, "highest_NQR_line_MHz": 17.5}, "Y": {"Vzz_1e21_V_per_m2": 3.6, "asymmetry": 0.19}, "Nb": {"Vzz_1e21_V_per_m2": 2.91, "asymmetry": 0.47, "Vzz_axis": "at 75° to its shortest bond (to N)", "isotope": "93Nb", "quadrupole_coupling_size_MHz": 22.5, "highest_NQR_line_MHz": 3.68}, "N1": {"Vzz_1e21_V_per_m2": 1.0, "asymmetry": 0.04, "isotope": "14N", "quadrupole_coupling_size_MHz": 0.495, "highest_NQR_line_MHz": 0.376}, "N2": {"Vzz_1e21_V_per_m2": 0.86, "asymmetry": 0.21, "isotope": "14N", "quadrupole_coupling_size_MHz": 0.423, "highest_NQR_line_MHz": 0.34}}}, "ground_state": {"method": "r²SCAN", "program": "dft", "energy_above_hull_meV_per_atom": 62, "magnetic_order": "none"}, "notes_on_the_results": {"notes": ["By Löwdin's projections, Nb's d orbitals hold 3.45 electrons, and dxy + dx²−y² − (dxz + dyz)/2 − dz² is +0.04, with z along the axis of Vzz. These counts move charge from anions to cations, so they compare only between sites with like neighbours, and to about 0.03 electron. A positive imbalance makes Vzz more positive, but uneven p orbitals, which aren't counted, often outweigh it.", "At La1, La2, Y, N1 and N2, a coarser mesh of k-points may change the gradient by up to a quarter, or by 0.04 × 10²¹ V/m² where it is small."]}, "run_times": {"this_property": ["r²SCAN single point with electric field gradients, 2 runs (12 atoms): 11 s (8×8×8 k-mesh) and 23 s (972 k-points) on 16 vCPUs (AMD EPYC).", "r²SCAN single point (12 atoms, 8×8×8 k-mesh): 16 s on 16 vCPUs (AMD EPYC).", "Together these used 13 vCPU-minutes."]}}